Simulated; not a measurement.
{"series": "A molecule breaks one of a surface atom's bonds (the etchant: HF; the surface: Si₀.₅Ge₀.₅(100), with OH on each dimer's Si and H on its Ge, on alternate sides of the row; the site: 4; the bond: to OH; the atom's end groups: (OH); the atom's bonds to the solid: 3)", "what_changes": "the proton's relay", "about": "These values are gathered from the members' own records, and the series may have further members that aren't given here. A pair of members is compared in the methods that have both. The methods disagree on it if two put it in opposite orders, each by more than any stated margin, and it's otherwise too close to tell if one is within that margin. Signs are counted likewise. A percentage is null where the mean size is within the margin. Agreement between methods doesn't show that they're right.", "quantities": [{"quantity": "the barrier from the lowest earlier minimum on the surface to the saddle, in eV", "methods_and_checks": ["Plane-wave PAW DFT on slabs in VASP 6.6.1, with no zero-point terms. A learned potential proposed the structures, r²SCAN+rVV10 converged them, and any other method is a single point on those. Where 17 saddles from the same search were set against experiments, mostly for small molecules on silicon and metals, r²SCAN+rVV10's energy from the gas was off by 0.38 eV on average (70% of their mean size), and too low in 16. Against seven measured activation energies of eliminations from silanes, halodisilanes and germanes in the gas, r²SCAN+rVV10 with zero-point terms was off by 0.18 eV on average (8%), and missed our mark on the changes between like reactions (0.28 eV off, or about 100% of their mean size). On those molecules ωB97M-V (7%) and CCSD(T) (5%) met our marks. The highest step of one atom's removal didn't predict the measured activation energies of eight whole etches of Si and SiO₂, and missed our mark. Three of those, all by halogens or their atoms, had a stage for which no path to a stable product was found, and the other five were off by 0.8 eV on average (about 80%). These checks, and any counts of repeated searches, are from calculations in our DFT code, another code. The quickest 26 of 28 steps that were searched afresh in both codes had the same sort of outcome, though in one a search found only a part of the path. Their r²SCAN+rVV10 barriers and other energies differed by a mean 0.018 eV (under 2%), and by at most 0.05 eV but for two reaction energies (0.13 and 0.28 eV), whose searches probably found different products. The other 2 weren't compared. RPBE has no dispersion term, so can put a state that dispersion binds, as it does a large adsorbed molecule, far too high. The methods' agreement is therefore also counted without it. A value “on a cluster” is a hybrid's on the slab, corrected to the named method on a cluster that is cut from it, and so isn't independent of that hybrid's."], "members": [{"member": "HF", "note": "Its own record lists a doubt.", "r²SCAN+rVV10": 1.0, "CCSD(T) on a cluster": 1.25, "HSE06-D3(BJ)": 1.09, "rev-vdW-DF2": 0.93, "RPBE": 0.96, "ωB97M-V on a cluster": 1.09}, {"member": "H₂O", "note": "Only a part of the step has a saddle."}, {"member": "none", "note": "Its own record lists a doubt.", "r²SCAN+rVV10": 1.13, "CCSD(T) on a cluster": 1.3, "HSE06-D3(BJ)": 1.2, "rev-vdW-DF2": 1.04, "RPBE": 1.11, "ωB97M-V on a cluster": 1.16}], "agreement": {"margin": 0.03, "all methods but CCSD(T) on a cluster and RPBE and ωB97M-V on a cluster": {"on_each_member's_sign": {"agree": 2, "disagree": 0}, "on_each_pair's_order": {"agree": 1, "disagree": 0}}, "all methods": {"on_each_member's_sign": {"agree": 2, "disagree": 0}, "on_each_pair's_order": {"agree": 1, "disagree": 0}}, "HSE06-D3(BJ) against r²SCAN+rVV10": {"on_each_member's_sign": {"agree": 2, "disagree": 0}, "on_each_pair's_order": {"agree": 1, "disagree": 0}, "mean_difference": 0.08, "mean_absolute_difference_as_percent_of_the_mean_size": 7.5, "mean_absolute_difference_in_changes_between_members_as_percent_of_their_mean_size": 15.4}, "rev-vdW-DF2 against r²SCAN+rVV10": {"on_each_member's_sign": {"agree": 2, "disagree": 0}, "on_each_pair's_order": {"agree": 1, "disagree": 0}, "mean_difference": -0.08, "mean_absolute_difference_as_percent_of_the_mean_size": 7.5, "mean_absolute_difference_in_changes_between_members_as_percent_of_their_mean_size": 15.4}, "CCSD(T) on a cluster against r²SCAN+rVV10": {"on_each_member's_sign": {"agree": 2, "disagree": 0}, "on_each_pair's_order": {"agree": 1, "disagree": 0}, "mean_difference": 0.21, "mean_absolute_difference_as_percent_of_the_mean_size": 19.7, "mean_absolute_difference_in_changes_between_members_as_percent_of_their_mean_size": 61.5}, "RPBE against r²SCAN+rVV10": {"on_each_member's_sign": {"agree": 2, "disagree": 0}, "on_each_pair's_order": {"agree": 1, "disagree": 0}, "mean_difference": -0.03, "mean_absolute_difference_as_percent_of_the_mean_size": 2.8, "mean_absolute_difference_in_changes_between_members_as_percent_of_their_mean_size": 15.4}, "ωB97M-V on a cluster against r²SCAN+rVV10": {"on_each_member's_sign": {"agree": 2, "disagree": 0}, "on_each_pair's_order": {"agree": 1, "disagree": 0}, "mean_difference": 0.06, "mean_absolute_difference_as_percent_of_the_mean_size": 5.6, "mean_absolute_difference_in_changes_between_members_as_percent_of_their_mean_size": 46.2}}}, {"quantity": "the largest rise on the whole way from the reactants to the products, any desorption included, in eV", "methods_and_checks": ["Plane-wave PAW DFT on slabs in VASP 6.6.1, with no zero-point terms. A learned potential proposed the structures, r²SCAN+rVV10 converged them, and any other method is a single point on those. Where 17 saddles from the same search were set against experiments, mostly for small molecules on silicon and metals, r²SCAN+rVV10's energy from the gas was off by 0.38 eV on average (70% of their mean size), and too low in 16. Against seven measured activation energies of eliminations from silanes, halodisilanes and germanes in the gas, r²SCAN+rVV10 with zero-point terms was off by 0.18 eV on average (8%), and missed our mark on the changes between like reactions (0.28 eV off, or about 100% of their mean size). On those molecules ωB97M-V (7%) and CCSD(T) (5%) met our marks. The highest step of one atom's removal didn't predict the measured activation energies of eight whole etches of Si and SiO₂, and missed our mark. Three of those, all by halogens or their atoms, had a stage for which no path to a stable product was found, and the other five were off by 0.8 eV on average (about 80%). These checks, and any counts of repeated searches, are from calculations in our DFT code, another code. The quickest 26 of 28 steps that were searched afresh in both codes had the same sort of outcome, though in one a search found only a part of the path. Their r²SCAN+rVV10 barriers and other energies differed by a mean 0.018 eV (under 2%), and by at most 0.05 eV but for two reaction energies (0.13 and 0.28 eV), whose searches probably found different products. The other 2 weren't compared. RPBE has no dispersion term, so can put a state that dispersion binds, as it does a large adsorbed molecule, far too high. The methods' agreement is therefore also counted without it. A value “on a cluster” is a hybrid's on the slab, corrected to the named method on a cluster that is cut from it, and so isn't independent of that hybrid's."]}, {"quantity": "the saddle's energy from the gas, in eV", "methods_and_checks": ["Plane-wave PAW DFT on slabs in VASP 6.6.1, with no zero-point terms. A learned potential proposed the structures, r²SCAN+rVV10 converged them, and any other method is a single point on those. Where 17 saddles from the same search were set against experiments, mostly for small molecules on silicon and metals, r²SCAN+rVV10's energy from the gas was off by 0.38 eV on average (70% of their mean size), and too low in 16. Against seven measured activation energies of eliminations from silanes, halodisilanes and germanes in the gas, r²SCAN+rVV10 with zero-point terms was off by 0.18 eV on average (8%), and missed our mark on the changes between like reactions (0.28 eV off, or about 100% of their mean size). On those molecules ωB97M-V (7%) and CCSD(T) (5%) met our marks. The highest step of one atom's removal didn't predict the measured activation energies of eight whole etches of Si and SiO₂, and missed our mark. Three of those, all by halogens or their atoms, had a stage for which no path to a stable product was found, and the other five were off by 0.8 eV on average (about 80%). These checks, and any counts of repeated searches, are from calculations in our DFT code, another code. The quickest 26 of 28 steps that were searched afresh in both codes had the same sort of outcome, though in one a search found only a part of the path. Their r²SCAN+rVV10 barriers and other energies differed by a mean 0.018 eV (under 2%), and by at most 0.05 eV but for two reaction energies (0.13 and 0.28 eV), whose searches probably found different products. The other 2 weren't compared. RPBE has no dispersion term, so can put a state that dispersion binds, as it does a large adsorbed molecule, far too high. The methods' agreement is therefore also counted without it. A value “on a cluster” is a hybrid's on the slab, corrected to the named method on a cluster that is cut from it, and so isn't independent of that hybrid's."], "members": [{"member": "HF", "note": "Its own record lists a doubt.", "r²SCAN+rVV10": -0.43, "CCSD(T) on a cluster": 0.02, "HSE06-D3(BJ)": -0.2, "rev-vdW-DF2": -0.42, "RPBE": 0.3, "ωB97M-V on a cluster": -0.19}, {"member": "H₂O", "note": "Only a part of the step has a saddle."}, {"member": "none", "note": "Its own record lists a doubt.", "r²SCAN+rVV10": 0.42, "CCSD(T) on a cluster": 0.72, "HSE06-D3(BJ)": 0.57, "rev-vdW-DF2": 0.38, "RPBE": 0.8, "ωB97M-V on a cluster": 0.55}], "agreement": {"margin": 0.03, "all methods but CCSD(T) on a cluster and RPBE and ωB97M-V on a cluster": {"on_each_member's_sign": {"agree": 2, "disagree": 0}, "on_each_pair's_order": {"agree": 1, "disagree": 0}}, "all methods": {"on_each_member's_sign": {"agree": 1, "disagree": 1}, "on_each_pair's_order": {"agree": 1, "disagree": 0}}, "HSE06-D3(BJ) against r²SCAN+rVV10": {"on_each_member's_sign": {"agree": 2, "disagree": 0}, "on_each_pair's_order": {"agree": 1, "disagree": 0}, "mean_difference": 0.19, "mean_absolute_difference_as_percent_of_the_mean_size": 44.7, "mean_absolute_difference_in_changes_between_members_as_percent_of_their_mean_size": 9.4}, "rev-vdW-DF2 against r²SCAN+rVV10": {"on_each_member's_sign": {"agree": 2, "disagree": 0}, "on_each_pair's_order": {"agree": 1, "disagree": 0}, "mean_difference": -0.015, "mean_absolute_difference_as_percent_of_the_mean_size": 5.9, "mean_absolute_difference_in_changes_between_members_as_percent_of_their_mean_size": 5.9}, "CCSD(T) on a cluster against r²SCAN+rVV10": {"on_each_member's_sign": {"agree": 1, "disagree": 0, "too_close_to_tell": 1}, "on_each_pair's_order": {"agree": 1, "disagree": 0}, "mean_difference": 0.375, "mean_absolute_difference_as_percent_of_the_mean_size": 88.2, "mean_absolute_difference_in_changes_between_members_as_percent_of_their_mean_size": 17.6}, "RPBE against r²SCAN+rVV10": {"on_each_member's_sign": {"agree": 1, "disagree": 1}, "on_each_pair's_order": {"agree": 1, "disagree": 0}, "mean_difference": 0.555, "mean_absolute_difference_as_percent_of_the_mean_size": 130.6, "mean_absolute_difference_in_changes_between_members_as_percent_of_their_mean_size": 41.2}, "ωB97M-V on a cluster against r²SCAN+rVV10": {"on_each_member's_sign": {"agree": 2, "disagree": 0}, "on_each_pair's_order": {"agree": 1, "disagree": 0}, "mean_difference": 0.185, "mean_absolute_difference_as_percent_of_the_mean_size": 43.5, "mean_absolute_difference_in_changes_between_members_as_percent_of_their_mean_size": 12.9}}}, {"quantity": "the adsorption energy, in eV", "methods_and_checks": ["Plane-wave PAW DFT on slabs in VASP 6.6.1, with no zero-point terms. A learned potential proposed the structures, r²SCAN+rVV10 converged them, and any other method is a single point on those. Where 17 saddles from the same search were set against experiments, mostly for small molecules on silicon and metals, r²SCAN+rVV10's energy from the gas was off by 0.38 eV on average (70% of their mean size), and too low in 16. Against seven measured activation energies of eliminations from silanes, halodisilanes and germanes in the gas, r²SCAN+rVV10 with zero-point terms was off by 0.18 eV on average (8%), and missed our mark on the changes between like reactions (0.28 eV off, or about 100% of their mean size). On those molecules ωB97M-V (7%) and CCSD(T) (5%) met our marks. The highest step of one atom's removal didn't predict the measured activation energies of eight whole etches of Si and SiO₂, and missed our mark. Three of those, all by halogens or their atoms, had a stage for which no path to a stable product was found, and the other five were off by 0.8 eV on average (about 80%). These checks, and any counts of repeated searches, are from calculations in our DFT code, another code. The quickest 26 of 28 steps that were searched afresh in both codes had the same sort of outcome, though in one a search found only a part of the path. Their r²SCAN+rVV10 barriers and other energies differed by a mean 0.018 eV (under 2%), and by at most 0.05 eV but for two reaction energies (0.13 and 0.28 eV), whose searches probably found different products. The other 2 weren't compared. RPBE has no dispersion term, so can put a state that dispersion binds, as it does a large adsorbed molecule, far too high. The methods' agreement is therefore also counted without it. A value “on a cluster” is a hybrid's on the slab, corrected to the named method on a cluster that is cut from it, and so isn't independent of that hybrid's."]}, {"quantity": "the reaction energy, in eV", "methods_and_checks": ["Plane-wave PAW DFT on slabs in VASP 6.6.1, with no zero-point terms. A learned potential proposed the structures, r²SCAN+rVV10 converged them, and any other method is a single point on those. Where 17 saddles from the same search were set against experiments, mostly for small molecules on silicon and metals, r²SCAN+rVV10's energy from the gas was off by 0.38 eV on average (70% of their mean size), and too low in 16. Against seven measured activation energies of eliminations from silanes, halodisilanes and germanes in the gas, r²SCAN+rVV10 with zero-point terms was off by 0.18 eV on average (8%), and missed our mark on the changes between like reactions (0.28 eV off, or about 100% of their mean size). On those molecules ωB97M-V (7%) and CCSD(T) (5%) met our marks. The highest step of one atom's removal didn't predict the measured activation energies of eight whole etches of Si and SiO₂, and missed our mark. Three of those, all by halogens or their atoms, had a stage for which no path to a stable product was found, and the other five were off by 0.8 eV on average (about 80%). These checks, and any counts of repeated searches, are from calculations in our DFT code, another code. The quickest 26 of 28 steps that were searched afresh in both codes had the same sort of outcome, though in one a search found only a part of the path. Their r²SCAN+rVV10 barriers and other energies differed by a mean 0.018 eV (under 2%), and by at most 0.05 eV but for two reaction energies (0.13 and 0.28 eV), whose searches probably found different products. The other 2 weren't compared. RPBE has no dispersion term, so can put a state that dispersion binds, as it does a large adsorbed molecule, far too high. The methods' agreement is therefore also counted without it. A value “on a cluster” is a hybrid's on the slab, corrected to the named method on a cluster that is cut from it, and so isn't independent of that hybrid's. A relay comes back unchanged, so it can't change this energy. Any differences here only show which forms of the surface and the product each case's search found."], "members": [{"member": "HF", "note": "Its own record lists a doubt.", "r²SCAN+rVV10": -0.38, "CCSD(T) on a cluster": -0.35, "HSE06-D3(BJ)": -0.33, "rev-vdW-DF2": -0.36, "RPBE": -0.43, "ωB97M-V on a cluster": -0.36}, {"member": "H₂O", "note": "Its own record lists a doubt.", "r²SCAN+rVV10": -0.38, "CCSD(T) on a cluster": -0.35, "HSE06-D3(BJ)": -0.33, "rev-vdW-DF2": -0.36, "RPBE": -0.43, "ωB97M-V on a cluster": -0.36}, {"member": "none", "note": "Its own record lists a doubt.", "r²SCAN+rVV10": -0.4, "CCSD(T) on a cluster": -0.38, "HSE06-D3(BJ)": -0.36, "rev-vdW-DF2": -0.39, "RPBE": -0.46, "ωB97M-V on a cluster": -0.39}], "agreement": {"margin": 0.03, "all methods but CCSD(T) on a cluster and RPBE and ωB97M-V on a cluster": {"on_each_member's_sign": {"agree": 3, "disagree": 0}, "on_each_pair's_order": {"agree": 0, "disagree": 0, "too_close_to_tell": 3}}, "all methods": {"on_each_member's_sign": {"agree": 3, "disagree": 0}, "on_each_pair's_order": {"agree": 0, "disagree": 0, "too_close_to_tell": 3}}, "HSE06-D3(BJ) against r²SCAN+rVV10": {"on_each_member's_sign": {"agree": 3, "disagree": 0}, "on_each_pair's_order": {"agree": 0, "disagree": 0, "too_close_to_tell": 3}, "mean_difference": 0.0467, "mean_absolute_difference_as_percent_of_the_mean_size": 12.1, "mean_absolute_difference_in_changes_between_members_as_percent_of_their_mean_size": null}, "rev-vdW-DF2 against r²SCAN+rVV10": {"on_each_member's_sign": {"agree": 3, "disagree": 0}, "on_each_pair's_order": {"agree": 0, "disagree": 0, "too_close_to_tell": 3}, "mean_difference": 0.0167, "mean_absolute_difference_as_percent_of_the_mean_size": 4.3, "mean_absolute_difference_in_changes_between_members_as_percent_of_their_mean_size": null}, "CCSD(T) on a cluster against r²SCAN+rVV10": {"on_each_member's_sign": {"agree": 3, "disagree": 0}, "on_each_pair's_order": {"agree": 0, "disagree": 0, "too_close_to_tell": 3}, "mean_difference": 0.0267, "mean_absolute_difference_as_percent_of_the_mean_size": 6.9, "mean_absolute_difference_in_changes_between_members_as_percent_of_their_mean_size": null}, "RPBE against r²SCAN+rVV10": {"on_each_member's_sign": {"agree": 3, "disagree": 0}, "on_each_pair's_order": {"agree": 0, "disagree": 0, "too_close_to_tell": 3}, "mean_difference": -0.0533, "mean_absolute_difference_as_percent_of_the_mean_size": 13.8, "mean_absolute_difference_in_changes_between_members_as_percent_of_their_mean_size": null}, "ωB97M-V on a cluster against r²SCAN+rVV10": {"on_each_member's_sign": {"agree": 3, "disagree": 0}, "on_each_pair's_order": {"agree": 0, "disagree": 0, "too_close_to_tell": 3}, "mean_difference": 0.0167, "mean_absolute_difference_as_percent_of_the_mean_size": 4.3, "mean_absolute_difference_in_changes_between_members_as_percent_of_their_mean_size": null}}}]}